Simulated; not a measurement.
{"formula": "SrY5Se6", "space_group": "C2/m", "property": "Bader charges", "method": {"name": "r²SCAN+rVV10, with Bader's analysis of the density", "program": "our DFT code", "known_error": "In our tests on over 100 crystals, our DFT code's and VASP's mean charges of an element differed by 0.01 e in the median, and by about 0.3 e at most, in perchlorates, where our DFT code's match a calculation with all the electrons."}, "notes": ["A Bader charge is not an oxidation state: in a salt it's usually smaller, and in an alloy it also counts how the atoms share the space.", "Our own script averages the atoms' charges, and gives any maximum of the density on a bond between two like atoms of a non-metal or metalloid to those atoms.", "Electrons between the atoms, as in an electride, count as an atom's unless the density has a maximum there."], "structure": {"cell": {"a": 7.087, "b": 12.318, "c": 7.13, "beta": 109.48}, "sites": [["Sr", "2a", 0, 0, 0], ["Y", "2d", 0, 0.5, 0.5], ["Y", "4g", 0, 0.333, 0], ["Y", "4h", 0, 0.1613, 0.5], ["Se", "4i", 0.2583, 0, 0.7491], ["Se", "8j", 0.2433, 0.3289, 0.7427]], "relaxed_in": "r²SCAN+rVV10", "starting_structure": "a calculated one from the Alexandria database"}, "values": {"mean_charges_e": {"Sr": 1.36, "Y": 1.7, "Se": -1.65}, "mean_basin_volumes_Å3": {"Sr": 17.7, "Y": 16.3, "Se": 32.3}}, "ground_state": {"method": "r²SCAN+rVV10", "program": "our DFT code", "energy_above_hull_meV_per_atom": 23, "magnetic_order": "none"}, "run_times": {"this_property": ["Our DFT code, r²SCAN+rVV10 single point with Bader charges (12 atoms, 288 k-points): 29 s on 16 vCPUs (Intel Xeon)."]}}